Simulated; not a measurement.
{"fragment": "Rh", "formula": "Rh", "covered_by": "Cl*, 4 in the cell, or 2.5 a nm²", "face": "MnP-type RhSi(011)", "about": "Part of a network of reactions for the thermal atomic layer deposition of RhSi on itself. The slab was cut from the crystal at rev-vdW-DF2's lattice (a = 5.570, b = 3.107, c = 6.393 Å), and is 7.0 Å thick, with its lowest 50% of atoms held and Si outermost. In rev-vdW-DF2 it had the lowest surface energy of 38 endings of 9 low-index faces that aren't polar, each in its smallest cell, at chemical potentials midway between those of the film's equilibria with its two neighbouring solids. In rev-vdW-DF2's tests of this slab with Cl, CO and an adatom, a finer k-mesh than the energies' moved an energy of adsorption by up to 0.02 eV (1.2%), and more held layers by 0.05 eV (3.8%), where the percentages are of those energies' mean size. The film is taken to be this form of the crystal, though it may grow in another, or be amorphous.", "method": "Plane-wave PAW DFT in our DFT code. rev-vdW-DF2 made the structures and vibrations, from starts that learned potentials proposed, and r²SCAN+rVV10, optB88-vdW and RPBE are single points on those structures. optB88-vdW is close kin to rev-vdW-DF2, so their agreement shows little. RPBE has no dispersion, so it binds large fragments too weakly, to the slab and to each other. A star marks what is adsorbed. Energies are electronic, with no zero-point energy unless they say so. PET-MAD ran with D3 dispersion. The slab is Rh48Si48, with its lowest 48 atoms held, in a cell of 1.58 nm² by 22.5 Å, with a dipole correction. Its k-mesh is 2×2 shifted for structures and 2×2 shifted for energies, which are extrapolated from a Gaussian smearing of 0.2 eV. Each energy had a search for lower electronic states. rev-vdW-DF2's also tested for a magnet, and the other methods have spin only where it found one. In a bond or a structure the slab's atoms are marked (s) and the layer's (l), and z is from the slab's highest atom under the layer alone. Atoms count as bonded within 1.22 times the sum of their covalent radii plus 0.1 Å, and hollows of different stacking aren't told apart. Wavenumbers are with the slab held still, so by the reduced mass the stretch of a bond to one of its atoms is too low, by up to about half where that atom is much the lighter. The layer is held still too, so the stretch of a heavy atom's bond to one of its light atoms can be several times too low. The layer's copies are spectators, and whatever the equation names is added to them. Every structure has that same count, which stay whole on the slab but are arranged anew, and its energy is taken against the layer alone, as its own search arranged it, which needn't be the lowest way. What is added can squeeze the spectators into the rest of a small cell, which can cost more than on a wide face at this coverage. Only a metal atom that is added, bare or in a complex, may bond to spectators, and not if one of its ligands is their like. Any other bond to one counts as another species, and so as another step. Whether such a layer would form, or last at a process's temperature, isn't tested here.", "the_layer_alone_in_rev-vdW-DF2": {"copies_by_their_bonds": {"Cl to 1 Si": 4}}, "known_errors": ["Against 9 binding energies of H, O and small molecules on Ru, Rh and Ir, derived from measurements, the mean absolute error was 0.33 eV (29% of the mean size) in rev-vdW-DF2, 0.49 (43%) in r²SCAN+rVV10, 0.33 (29%) in optB88-vdW and 0.29 (25%) in RPBE. In rev-vdW-DF2, all of them were too strong. RPBE's error is mostly that of NH₃ and two alkanes, which it binds too weakly or not at all. In rev-vdW-DF2, 7 differences between them of over 0.2 eV (0.61 on average) were 25% off, and 100% had the right sign. So rev-vdW-DF2 missed our pass mark (0.2 eV and 25%, with differences under 50% off and 85% right in sign). Trends between faces are barely tested. No measured case had a halogen, a precursor or a large ligand, or was on Mo or a compound.", "That check is of clean faces. Among spectators only two values were checked, water's binding among O on Ru and CO's barrier to burning among O on Rh (with 0.44 of a layer, against the measured 0.5), and the mean absolute error was 0.18 eV (20% of the mean size) in rev-vdW-DF2, 0.33 (37%) in r²SCAN+rVV10, 0.18 (21%) in optB88-vdW and 0.27 (30%) in RPBE. These are too few for a pass.", "A lower arrangement may exist. A fragment that is no step's reactant has seldom had such a start.", "Of 161 random states and tops on covered faces, a search twice as long from another seed found one lower by over 0.1 eV for 29 (18%), by 1.12 eV at most, and only a higher one for 25. It found one for 1 of the 2 that had none.", "In 14 random cases with no spin in the narrower cells, VASP's r²SCAN+rVV10 gave the saddles' heights over their two ends within 0.008 eV of this program's on average (1.0% of their mean size), and 0.04 eV at worst."], "search": "The learned potential PET-MAD relaxed 64 starts, and then 32 changes to the lowest. Another learned potential relaxed the lowest again. DFT relaxed 5 of the proposed structures.", "reaction": "Rh(solid) → Rh*", "its_energy_eV": {"covered": {"rev-vdW-DF2": 0.62, "r²SCAN+rVV10": 0.66, "optB88-vdW": 0.55, "RPBE": 0.48, "range": "0.18 eV, 31% of their mean size (0.11 eV without RPBE)", "signs": "agree"}, "clean": {"rev-vdW-DF2": 0.7, "r²SCAN+rVV10": 0.77, "optB88-vdW": 0.65, "RPBE": 0.54}}, "rise_from_the_clean_face_eV": {"rev-vdW-DF2": -0.09, "r²SCAN+rVV10": -0.11, "optB88-vdW": -0.1, "RPBE": -0.06, "range": "0.05 eV, of values near zero (0.02 eV without RPBE)", "signs": "agree"}, "in_rev-vdW-DF2": {"bonded": "Rh to 4 Rh and 2 Si", "bonded_on_the_clean_face": "Rh to 4 Rh and 2 Si", "bonds_to_the_slab_Å": {"Rh1–Si(s)": [2.23, 2.34], "Rh1–Rh(s)": [2.65, 2.77, 2.89, 2.96]}, "bader_charge_e": -0.58, "work_function_eV": {"the_layer_alone": 5.63, "with_it": 5.48}, "wavenumbers_cm-1": "122 146 189", "to_the_nearest_spectators_Å": ["Rh1–Cl(l) 4.52", "Rh1–Cl(l) 4.71", "Rh1–Cl(l) 4.89"], "structure_Å": "Rh1 0.00 0.00 0.65; Si(s) -0.11 0.17 -1.69; Rh(s) -2.40 -0.19 -1.07; Rh(s) 1.99 1.25 -1.04; Rh(s) -0.68 2.35 -0.67; Rh(s) -0.39 -2.18 -0.81; Si(s) 1.85 -1.08 0.04; Cl(l) -4.00 -1.52 2.08; Cl(l) 0.55 -4.45 2.08; Cl(l) 4.44 1.48 2.09"}, "run_times": ["a search for a fragment's layers with the learned potential PET-MAD (116 atoms): 2,883 s on 16 vCPUs (AMD EPYC).", "anneals by molecular dynamics, and relaxations with a learned potential, and not DFT (100 atoms): 84 s on one shared H100.", "relaxations with a learned potential, and not DFT, 2 runs (100 to 101 atoms): 1 s each on one shared H100.", "rev-vdW-DF2 relaxation of a slab in our DFT code, 10 runs (100 to 101 atoms): 70 to 447 s each on 16 vCPUs (AMD EPYC, Intel Xeon).", "rev-vdW-DF2 single point on a slab in our DFT code, with a search for lower electronic states, 3 runs (100 to 101 atoms): 106 to 359 s each on 16 vCPUs (AMD EPYC, Intel Xeon).", "a search for a fragment's poses with the learned potential PET-MAD (97 atoms): 78 s on 16 vCPUs (AMD EPYC).", "a search for a fragment's poses among spectators with the learned potential PET-MAD (101 atoms): 250 s on 16 vCPUs (Intel Xeon).", "r²SCAN+rVV10 single point on a slab in our DFT code, with a search for lower electronic states, 2 runs (100 to 101 atoms): 141 to 151 s each on 16 vCPUs (AMD EPYC).", "optB88-vdW single point on a slab in our DFT code, with a search for lower electronic states, 2 runs (100 to 101 atoms): 46 to 62 s each on 16 vCPUs (AMD EPYC, Intel Xeon).", "RPBE single point on a slab in our DFT code, with a search for lower electronic states, 2 runs (100 to 101 atoms): 31 to 71 s each on 16 vCPUs (AMD EPYC, Intel Xeon).", "rev-vdW-DF2 force constants of an adsorbate by finite differences in our DFT code (101 atoms): 193 s on 16 vCPUs (AMD EPYC)."]}